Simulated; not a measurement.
{"material": "amorphous Y₀.₉Ti₀.₁O₁.₅₅ on GaN", "family": "amorphous insulators on GaN and silicon carbide", "design": {"channel": "GaN", "host": "Y", "guest": "Ti", "share": 0.1, "nitrogen": 0}, "what": "one periodic stack of amorphous Y₀.₉Ti₀.₁O₁.₅₅ and GaN(0001), with two interfaces", "formula": "Ga120Ti4Y36H18N120O71", "method": "Quenched from the melt with the learned potential PET-MAD, and partly relaxed in r²SCAN with the channel's inner planes held. The barriers use this stack's line-up, HSE06 edges for the channel, and dielectric-dependent PBE0 edges for the vibrating glass. The channel is two mirrored halves, whose backs are capped with hydrogen and face each other across a gap.", "check_against_measurements": {"summary": "Barriers for holes were compared with 18 photoemission values from three groups, mostly of simple oxides on GaN. A change of insulator within one group's values was 0.63 eV off, against 1.03 eV for predicting no change, but among the metal oxides alone it was hardly better than predicting no change. Barriers for electrons failed the same check (1.6 eV off, no better than no change), and oxynitrides, the interface's own dipole and the other properties are unchecked.", "properties": {"barrier for holes": {"bar": "missed, with an error in a change of 0.63 eV, where 0.5 was allowed and predicting no change gives 1.03", "least_change_taken_as_resolved": "0.65 eV"}}, "failed": {"barrier for electrons": "an error in a change of 1.63 eV, against a bar of 0.50 and 1.60 for predicting no change"}}, "known_limit": "Against 12 measured cases on GaN and SiC, ten of this method's conduction edges were within about 0.8 eV, as often high as low. MgO's was about 3 eV too low, and that of an oxide of Al and Ti 1.5 eV too high. So a change in the barrier for electrons between insulators was no better than predicting none.", "caveats": ["By our own rule, a cell is partly crystallised if its cations' strongest Bragg peak is over half a perfect crystal's. Glassy ones have 0.15 to 0.4 of it, and some lie between.", "The hybrid's gaps of these glasses can miss those of real films by about 2 eV either way. Silica's is 9.9 eV against a measured 8.9 (Afanas'ev and Stesmans, 2000), and MgO's barriers on GaN are 2.3 eV for holes and 0.1 for electrons, against a measured 1.2 and 2.8 (Supardan and colleagues, 2019)."], "quench_ps": 13.8, "partly_crystallised": false, "strongest_bragg_peak_of_the_cations": 0.264, "barriers_ev": {"electrons": 1.902, "holes": 0.686}, "r2scan_gap_at_one_k_point_ev": 1.973, "largest_force_left_ev_angstrom": 0.077, "structure_from_learned_potential": {"lattice_angstrom": [[9.567, 5.524, 0.0], [-9.567, 5.524, 0.0], [0.0, 0.0, 47.423]], "sites_fractional": [["Ga", 0.9998, 0.4983, 0.5932], ["Ga", 0.1675, 0.8338, 0.5842], ["Ga", 0.0052, 0.004, 0.5905], ["Ga", 0.1702, 0.3343, 0.5924], ["Ga", 0.3354, 0.6648, 0.5938], ["Ga", 0.3367, 0.168, 0.5906], ["Ga", 0.4984, 0.4992, 0.5937], ["Ga", 0.6681, 0.8328, 0.5947], ["Ga", 0.4984, 0.994, 0.5914], ["Ga", 0.6672, 0.3361, 0.592], ["Ga", 0.8377, 0.6672, 0.5911], ["Ga", 0.8341, 0.1667, 0.5845], ["N", 0.1686, 0.6657, 0.579], ["N", 0.3357, 0.9996, 0.5768], ["N", 0.1704, 0.1699, 0.5774], ["N", 0.3332, 0.5006, 0.5782], ["N", 0.5019, 0.8293, 0.5787], ["N", 0.502, 0.3357, 0.5779], ["N", 0.6682, 0.6675, 0.5796], ["N", 0.833, 0.9981, 0.5782], ["N", 0.6652, 0.1656, 0.5783], ["N", 0.8352, 0.4993, 0.5777], ["N", 0.002, 0.836, 0.5766], ["N", 0.0028, 0.3331, 0.578], ["Ga", 0.1674, 0.6646, 0.5367], ["Ga", 0.335, 0.0016, 0.5357], ["Ga", 0.1675, 0.1678, 0.5367], ["Ga", 0.334, 0.5002, 0.5374], ["Ga", 0.5004, 0.8318, 0.5376], ["Ga", 0.5006, 0.3348, 0.5371], ["Ga", 0.6659, 0.6664, 0.538], ["Ga", 0.8324, 0.9974, 0.5364], ["Ga", 0.665, 0.167, 0.5363], ["Ga", 0.8335, 0.4998, 0.5371], ["Ga", 0.9986, 0.8332, 0.5356], ["Ga", 0.0025, 0.335, 0.5363], ["N", 0.0, 0.5, 0.5234], ["N", 0.1667, 0.8333, 0.5234], ["N", 0.0, 0.0, 0.5234], ["N", 0.1667, 0.3333, 0.5234], ["N", 0.3333, 0.6667, 0.5234], ["N", 0.3333, 0.1667, 0.5234], ["N", 0.5, 0.5, 0.5234], ["N", 0.6667, 0.8333, 0.5234], ["N", 0.5, 0.0, 0.5234], ["N", 0.6667, 0.3333, 0.5234], ["N", 0.8333, 0.6667, 0.5234], ["N", 0.8333, 0.1667, 0.5234], ["Ga", 0.0, 0.5, 0.4821], ["Ga", 0.1667, 0.8333, 0.4821], ["Ga", 0.0, 0.0, 0.4821], ["Ga", 0.1667, 0.3333, 0.4821], ["Ga", 0.3333, 0.6667, 0.4821], ["Ga", 0.3333, 0.1667, 0.4821], ["Ga", 0.5, 0.5, 0.4821], ["Ga", 0.6667, 0.8333, 0.4821], ["Ga", 0.5, 0.0, 0.4821], ["Ga", 0.6667, 0.3333, 0.4821], ["Ga", 0.8333, 0.6667, 0.4821], ["Ga", 0.8333, 0.1667, 0.4821], ["N", 0.1667, 0.6667, 0.4686], ["N", 0.3333, 1.0, 0.4686], ["N", 0.1667, 0.1667, 0.4686], ["N", 0.3333, 0.5, 0.4686], ["N", 0.5, 0.8333, 0.4686], ["N", 0.5, 0.3333, 0.4686], ["N", 0.6667, 0.6667, 0.4686], ["N", 0.8333, 1.0, 0.4686], ["N", 0.6667, 0.1667, 0.4686], ["N", 0.8333, 0.5, 0.4686], ["N", 0.0, 0.8333, 0.4686], ["N", 1.0, 0.3333, 0.4686], ["Ga", 0.1667, 0.6667, 0.4273], ["Ga", 0.3333, 1.0, 0.4273], ["Ga", 0.1667, 0.1667, 0.4273], ["Ga", 0.3333, 0.5, 0.4273], ["Ga", 0.5, 0.8333, 0.4273], ["Ga", 0.5, 0.3333, 0.4273], ["Ga", 0.6667, 0.6667, 0.4273], ["Ga", 0.8333, 1.0, 0.4273], ["Ga", 0.6667, 0.1667, 0.4273], ["Ga", 0.8333, 0.5, 0.4273], ["Ga", 0.0, 0.8333, 0.4273], ["Ga", 1.0, 0.3333, 0.4273], ["N", 0.0, 0.5, 0.4139], ["N", 0.1667, 0.8333, 0.4139], ["N", 0.0, 0.0, 0.4139], ["N", 0.1667, 0.3333, 0.4139], ["N", 0.3333, 0.6667, 0.4139], ["N", 0.3333, 0.1667, 0.4139], ["N", 0.5, 0.5, 0.4139], ["N", 0.6667, 0.8333, 0.4139], ["N", 0.5, 0.0, 0.4139], ["N", 0.6667, 0.3333, 0.4139], ["N", 0.8333, 0.6667, 0.4139], ["N", 0.8333, 0.1667, 0.4139], ["Ga", 0.0, 0.5, 0.3726], ["Ga", 0.1667, 0.8333, 0.3726], ["Ga", 0.0, 0.0, 0.3726], ["Ga", 0.1667, 0.3333, 0.3726], ["Ga", 0.3333, 0.6667, 0.3726], ["Ga", 0.3333, 0.1667, 0.3726], ["Ga", 0.5, 0.5, 0.3726], ["Ga", 0.6667, 0.8333, 0.3726], ["Ga", 0.5, 0.0, 0.3726], ["Ga", 0.6667, 0.3333, 0.3726], ["Ga", 0.8333, 0.6667, 0.3726], ["Ga", 0.8333, 0.1667, 0.3726], ["N", 0.1667, 0.6667, 0.3591], ["N", 0.3333, 1.0, 0.3591], ["N", 0.1667, 0.1667, 0.3591], ["N", 0.3333, 0.5, 0.3591], ["N", 0.5, 0.8333, 0.3591], ["N", 0.5, 0.3333, 0.3591], ["N", 0.6667, 0.6667, 0.3591], ["N", 0.8333, 1.0, 0.3591], ["N", 0.6667, 0.1667, 0.3591], ["N", 0.8333, 0.5, 0.3591], ["N", 0.0, 0.8333, 0.3591], ["N", 1.0, 0.3333, 0.3591], ["H", 0.3333, 1.0, 0.3376], ["H", 0.1667, 0.1667, 0.3376], ["H", 0.3333, 0.5, 0.3376], ["H", 0.5, 0.8333, 0.3376], ["H", 0.6667, 0.6667, 0.3376], ["H", 0.6667, 0.1667, 0.3376], ["H", 0.8333, 0.5, 0.3376], ["H", 0.0, 0.8333, 0.3376], ["H", 1.0, 0.3333, 0.3376], ["Ga", 0.0048, 0.504, 0.9997], ["Ga", 0.1647, 0.8342, 0.9996], ["Ga", 0.997, 0.0081, 0.9986], ["Ga", 0.1655, 0.3349, 0.9987], ["Ga", 0.3313, 0.6692, 0.0014], ["Ga", 0.3264, 0.1638, 0.9998], ["Ga", 0.4983, 0.4991, 0.0081], ["Ga", 0.6621, 0.8392, 0.9967], ["Ga", 0.501, 0.0064, 0.0001], ["Ga", 0.6742, 0.3382, 0.0005], ["Ga", 0.8321, 0.6704, 0.9989], ["Ga", 0.8372, 0.1723, 0.9975], ["N", 0.1651, 0.6693, 0.0146], ["N", 0.3322, 0.0011, 0.014], ["N", 0.1649, 0.1707, 0.0139], ["N", 0.332, 0.5006, 0.0141], ["N", 0.4987, 0.8368, 0.0134], ["N", 0.5012, 0.3324, 0.0132], ["N", 0.6648, 0.6708, 0.0125], ["N", 0.8281, 0.001, 0.0126], ["N", 0.6705, 0.1709, 0.0133], ["N", 0.837, 0.5068, 0.0135], ["N", 0.9965, 0.8379, 0.0122], ["N", 0.0007, 0.3365, 0.0133], ["Ga", 0.1658, 0.6671, 0.055], ["Ga", 0.3332, 0.9995, 0.0546], ["Ga", 0.1661, 0.167, 0.0545], ["Ga", 0.3305, 0.4995, 0.0557], ["Ga", 0.5006, 0.8343, 0.0543], ["Ga", 0.5, 0.3306, 0.0554], ["Ga", 0.6692, 0.6702, 0.055], ["Ga", 0.8328, 0.0005, 0.0537], ["Ga", 0.6679, 0.1667, 0.0544], ["Ga", 0.8346, 0.5013, 0.0545], ["Ga", 0.0002, 0.8347, 0.0539], ["Ga", 0.9995, 0.3333, 0.0542], ["N", 0.0, 0.5, 0.0683], ["N", 0.1667, 0.8333, 0.0683], ["N", 0.0, 0.0, 0.0683], ["N", 0.1667, 0.3333, 0.0683], ["N", 0.3333, 0.6667, 0.0683], ["N", 0.3333, 0.1667, 0.0683], ["N", 0.5, 0.5, 0.0683], ["N", 0.6667, 0.8333, 0.0683], ["N", 0.5, 0.0, 0.0683], ["N", 0.6667, 0.3333, 0.0683], ["N", 0.8333, 0.6667, 0.0683], ["N", 0.8333, 0.1667, 0.0683], ["Ga", 0.0, 0.5, 0.1095], ["Ga", 0.1667, 0.8333, 0.1095], ["Ga", 0.0, 0.0, 0.1095], ["Ga", 0.1667, 0.3333, 0.1095], ["Ga", 0.3333, 0.6667, 0.1095], ["Ga", 0.3333, 0.1667, 0.1095], ["Ga", 0.5, 0.5, 0.1095], ["Ga", 0.6667, 0.8333, 0.1095], ["Ga", 0.5, 0.0, 0.1095], ["Ga", 0.6667, 0.3333, 0.1095], ["Ga", 0.8333, 0.6667, 0.1095], ["Ga", 0.8333, 0.1667, 0.1095], ["N", 0.1667, 0.6667, 0.123], ["N", 0.3333, 1.0, 0.123], ["N", 0.1667, 0.1667, 0.123], ["N", 0.3333, 0.5, 0.123], ["N", 0.5, 0.8333, 0.123], ["N", 0.5, 0.3333, 0.123], ["N", 0.6667, 0.6667, 0.123], ["N", 0.8333, 1.0, 0.123], ["N", 0.6667, 0.1667, 0.123], ["N", 0.8333, 0.5, 0.123], ["N", 0.0, 0.8333, 0.123], ["N", 1.0, 0.3333, 0.123], ["Ga", 0.1667, 0.6667, 0.1643], ["Ga", 0.3333, 1.0, 0.1643], ["Ga", 0.1667, 0.1667, 0.1643], ["Ga", 0.3333, 0.5, 0.1643], ["Ga", 0.5, 0.8333, 0.1643], ["Ga", 0.5, 0.3333, 0.1643], ["Ga", 0.6667, 0.6667, 0.1643], ["Ga", 0.8333, 1.0, 0.1643], ["Ga", 0.6667, 0.1667, 0.1643], ["Ga", 0.8333, 0.5, 0.1643], ["Ga", 0.0, 0.8333, 0.1643], ["Ga", 1.0, 0.3333, 0.1643], ["N", 0.0, 0.5, 0.1778], ["N", 0.1667, 0.8333, 0.1778], ["N", 0.0, 0.0, 0.1778], ["N", 0.1667, 0.3333, 0.1778], ["N", 0.3333, 0.6667, 0.1778], ["N", 0.3333, 0.1667, 0.1778], ["N", 0.5, 0.5, 0.1778], ["N", 0.6667, 0.8333, 0.1778], ["N", 0.5, 0.0, 0.1778], ["N", 0.6667, 0.3333, 0.1778], ["N", 0.8333, 0.6667, 0.1778], ["N", 0.8333, 0.1667, 0.1778], ["Ga", 0.0, 0.5, 0.2191], ["Ga", 0.1667, 0.8333, 0.2191], ["Ga", 0.0, 0.0, 0.2191], ["Ga", 0.1667, 0.3333, 0.2191], ["Ga", 0.3333, 0.6667, 0.2191], ["Ga", 0.3333, 0.1667, 0.2191], ["Ga", 0.5, 0.5, 0.2191], ["Ga", 0.6667, 0.8333, 0.2191], ["Ga", 0.5, 0.0, 0.2191], ["Ga", 0.6667, 0.3333, 0.2191], ["Ga", 0.8333, 0.6667, 0.2191], ["Ga", 0.8333, 0.1667, 0.2191], ["N", 0.1667, 0.6667, 0.2326], ["N", 0.3333, 1.0, 0.2326], ["N", 0.1667, 0.1667, 0.2326], ["N", 0.3333, 0.5, 0.2326], ["N", 0.5, 0.8333, 0.2326], ["N", 0.5, 0.3333, 0.2326], ["N", 0.6667, 0.6667, 0.2326], ["N", 0.8333, 1.0, 0.2326], ["N", 0.6667, 0.1667, 0.2326], ["N", 0.8333, 0.5, 0.2326], ["N", 0.0, 0.8333, 0.2326], ["N", 1.0, 0.3333, 0.2326], ["H", 0.3333, 1.0, 0.2541], ["H", 0.1667, 0.1667, 0.2541], ["H", 0.3333, 0.5, 0.2541], ["H", 0.5, 0.8333, 0.2541], ["H", 0.6667, 0.6667, 0.2541], ["H", 0.6667, 0.1667, 0.2541], ["H", 0.8333, 0.5, 0.2541], ["H", 0.0, 0.8333, 0.2541], ["H", 1.0, 0.3333, 0.2541], ["O", 0.3383, 0.1468, 0.6283], ["Y", 0.319, 0.3539, 0.8999], ["O", 0.6841, 0.8506, 0.6339], ["Y", 0.1898, 0.1527, 0.6561], ["O", 0.1608, 0.6944, 0.7853], ["Y", 0.8462, 0.4974, 0.6541], ["O", 0.856, 0.1775, 0.9588], ["O", 0.5925, 0.0436, 0.6841], ["O", 0.1373, 0.1578, 0.9127], ["O", 0.1851, 0.6561, 0.9131], ["O", 0.4792, 0.6375, 0.6807], ["O", 0.1795, 0.3366, 0.6315], ["Y", 0.3167, 0.8549, 0.8157], ["O", 0.092, 0.3648, 0.9121], ["O", 0.6649, 0.3349, 0.6305], ["O", 0.6592, 0.7237, 0.8957], ["Y", 0.6, 0.6307, 0.9352], ["Y", 0.5492, 0.4807, 0.6724], ["O", 0.6803, 0.8905, 0.8476], ["O", 0.1247, 0.4557, 0.7491], ["O", 0.6402, 0.8263, 0.9583], ["Y", 0.8601, 0.9657, 0.746], ["O", 0.0315, 0.985, 0.6857], ["O", 0.4902, 0.9169, 0.7789], ["O", 0.3903, 0.4835, 0.8622], ["Y", 0.4761, 0.7059, 0.8741], ["O", 0.3293, 0.0104, 0.9148], ["O", 0.7833, 0.7329, 0.749], ["Y", 0.1762, 0.0423, 0.8473], ["O", 0.6757, 0.2192, 0.7418], ["O", 0.0202, 0.867, 0.8939], ["O", 0.5838, 0.4856, 0.7251], ["O", 0.3425, 0.129, 0.6871], ["Y", 0.5059, 0.8361, 0.6596], ["Y", 0.1795, 0.9534, 0.713], ["Y", 0.8623, 0.8417, 0.6554], ["O", 0.5138, 0.0234, 0.9614], ["O", 0.307, 0.6541, 0.9636], ["Y", 0.8385, 0.0796, 0.8258], ["O", 0.5031, 0.2907, 0.7834], ["Ti", 0.2899, 0.4892, 0.6556], ["Y", 0.5062, 0.2176, 0.9365], ["O", 0.3733, 0.5656, 0.9178], ["O", 0.4956, 0.6098, 0.7717], ["O", 0.8667, 0.0719, 0.9091], ["O", 0.6359, 0.329, 0.6859], ["Y", 0.1621, 0.6316, 0.712], ["O", 0.392, 0.7013, 0.8228], ["Y", 0.342, 0.8395, 0.9379], ["Y", 0.7709, 0.224, 0.7026], ["Y", 0.8516, 0.9088, 0.8827], ["O", 0.9291, 0.1938, 0.7274], ["O", 0.6989, 0.3524, 0.9614], ["Y", 0.2566, 0.1344, 0.7773], ["O", 0.4901, 0.0672, 0.8294], ["O", 0.3627, 0.0466, 0.7453], ["O", 0.2879, 0.2667, 0.7397], ["Ti", 0.8514, 0.5128, 0.9451], ["O", 0.1676, 0.9395, 0.8048], ["O", 0.0666, 0.977, 0.7523], ["O", 0.008, 0.045, 0.9607], ["O", 0.8739, 0.6829, 0.6287], ["Y", 0.019, 0.7707, 0.7739], ["O", 0.3127, 0.3565, 0.6797], ["O", 0.9815, 0.0398, 0.8477], ["O", 0.8722, 0.5419, 0.9089], ["O", 0.9165, 0.4654, 0.7004], ["O", 0.6616, 0.8964, 0.723], ["Y", 0.2951, 0.6073, 0.7771], ["O", 0.8035, 0.6436, 0.9596], ["Y", 0.4749, 0.9291, 0.7308], ["O", 0.0044, 0.5141, 0.9603], ["O", 0.9949, 0.481, 0.6305], ["Y", 0.1573, 0.3234, 0.7181], ["Y", 0.4589, 0.0463, 0.8771], ["O", 0.3734, 0.2087, 0.8683], ["Y", 0.1423, 0.99, 0.9356], ["O", 0.8137, 0.2359, 0.7989], ["Ti", 0.1986, 0.5175, 0.9347], ["Y", 0.5855, 0.1411, 0.7888], ["Y", 0.605, 0.7647, 0.8074], ["Y", 0.4768, 0.2543, 0.7244], ["O", 0.4889, 0.8786, 0.9002], ["O", 0.2313, 0.8581, 0.8577], ["O", 0.3198, 0.1581, 0.962], ["Y", 0.6365, 0.5149, 0.7758], ["O", 0.7983, 0.9538, 0.7898], ["O", 0.7744, 0.6414, 0.6797], ["O", 0.2506, 0.2264, 0.8167], ["O", 0.4758, 0.4923, 0.6317], ["O", 0.3368, 0.6537, 0.633], ["Y", 0.9026, 0.3621, 0.7625], ["Ti", 0.0158, 0.194, 0.9343], ["Y", 0.8225, 0.5858, 0.7204], ["O", 0.3633, 0.6971, 0.735], ["O", 0.6325, 0.5818, 0.8176], ["Y", 0.5005, 0.1457, 0.6561], ["O", 0.5057, 0.4085, 0.9245], ["O", 0.4851, 0.9748, 0.6292], ["Y", 0.0632, 0.7038, 0.8863], ["O", 0.6255, 0.1689, 0.906], ["O", 0.8434, 0.5242, 0.7663], ["O", 0.0476, 0.7347, 0.7287], ["O", 0.1652, 0.8361, 0.9613], ["Y", 0.5519, 0.6736, 0.7272], ["O", 0.1609, 0.3536, 0.9604], ["Y", 0.4482, 0.3712, 0.835], ["O", 0.1728, 0.4813, 0.6833], ["O", 0.3012, 0.8412, 0.6968], ["O", 0.0124, 0.0079, 0.6283], ["Y", 0.6795, 0.0326, 0.9309]]}, "structure_after_r2scan": {"lattice_angstrom": [[9.567, 5.524, 0.0], [-9.567, 5.524, 0.0], [0.0, 0.0, 47.423]], "sites_fractional": [["Ga", 0.9993, 0.4969, 0.5934], ["Ga", 0.1672, 0.8329, 0.5849], ["Ga", 0.0047, 0.0026, 0.5908], ["Ga", 0.1694, 0.3326, 0.5926], ["Ga", 0.335, 0.6635, 0.5941], ["Ga", 0.3364, 0.1667, 0.5909], ["Ga", 0.4976, 0.4979, 0.594], ["Ga", 0.6676, 0.8319, 0.5951], ["Ga", 0.4977, 0.9924, 0.5918], ["Ga", 0.6669, 0.3347, 0.5922], ["Ga", 0.8373, 0.6655, 0.5916], ["Ga", 0.8338, 0.166, 0.585], ["N", 0.1685, 0.6649, 0.5791], ["N", 0.3355, 0.9985, 0.577], ["N", 0.1701, 0.1685, 0.5776], ["N", 0.3326, 0.4993, 0.5784], ["N", 0.5015, 0.828, 0.5789], ["N", 0.5016, 0.3347, 0.5781], ["N", 0.668, 0.6663, 0.5798], ["N", 0.8328, 0.9974, 0.5783], ["N", 0.6646, 0.1641, 0.5784], ["N", 0.8348, 0.4981, 0.5778], ["N", 0.0015, 0.8345, 0.5768], ["N", 0.0027, 0.3321, 0.578], ["Ga", 0.1675, 0.6646, 0.537], ["Ga", 0.3349, 0.0014, 0.536], ["Ga", 0.1676, 0.1678, 0.537], ["Ga", 0.3339, 0.5001, 0.5376], ["Ga", 0.5003, 0.8317, 0.5378], ["Ga", 0.5005, 0.3348, 0.5373], ["Ga", 0.6659, 0.6662, 0.5382], ["Ga", 0.8323, 0.9973, 0.5366], ["Ga", 0.6648, 0.1668, 0.5366], ["Ga", 0.8334, 0.4998, 0.5372], ["Ga", 0.9986, 0.8331, 0.5359], ["Ga", 0.0024, 0.3349, 0.5366], ["N", 0.0, 0.5, 0.5234], ["N", 0.1667, 0.8333, 0.5234], ["N", 0.0, 0.0, 0.5234], ["N", 0.1667, 0.3333, 0.5234], ["N", 0.3333, 0.6667, 0.5234], ["N", 0.3333, 0.1667, 0.5234], ["N", 0.5, 0.5, 0.5234], ["N", 0.6667, 0.8333, 0.5234], ["N", 0.5, 0.0, 0.5234], ["N", 0.6667, 0.3333, 0.5234], ["N", 0.8333, 0.6667, 0.5234], ["N", 0.8333, 0.1667, 0.5234], ["Ga", 0.0, 0.5, 0.4821], ["Ga", 0.1667, 0.8333, 0.4821], ["Ga", 0.0, 0.0, 0.4821], ["Ga", 0.1667, 0.3333, 0.4821], ["Ga", 0.3333, 0.6667, 0.4821], ["Ga", 0.3333, 0.1667, 0.4821], ["Ga", 0.5, 0.5, 0.4821], ["Ga", 0.6667, 0.8333, 0.4821], ["Ga", 0.5, 0.0, 0.4821], ["Ga", 0.6667, 0.3333, 0.4821], ["Ga", 0.8333, 0.6667, 0.4821], ["Ga", 0.8333, 0.1667, 0.4821], ["N", 0.1667, 0.6667, 0.4686], ["N", 0.3333, 1.0, 0.4686], ["N", 0.1667, 0.1667, 0.4686], ["N", 0.3333, 0.5, 0.4686], ["N", 0.5, 0.8333, 0.4686], ["N", 0.5, 0.3333, 0.4686], ["N", 0.6667, 0.6667, 0.4686], ["N", 0.8333, 1.0, 0.4686], ["N", 0.6667, 0.1667, 0.4686], ["N", 0.8333, 0.5, 0.4686], ["N", 0.0, 0.8333, 0.4686], ["N", 1.0, 0.3333, 0.4686], ["Ga", 0.1667, 0.6667, 0.4273], ["Ga", 0.3333, 1.0, 0.4273], ["Ga", 0.1667, 0.1667, 0.4273], ["Ga", 0.3333, 0.5, 0.4273], ["Ga", 0.5, 0.8333, 0.4273], ["Ga", 0.5, 0.3333, 0.4273], ["Ga", 0.6667, 0.6667, 0.4273], ["Ga", 0.8333, 1.0, 0.4273], ["Ga", 0.6667, 0.1667, 0.4273], ["Ga", 0.8333, 0.5, 0.4273], ["Ga", 0.0, 0.8333, 0.4273], ["Ga", 1.0, 0.3333, 0.4273], ["N", 0.0, 0.5, 0.4139], ["N", 0.1667, 0.8333, 0.4139], ["N", 0.0, 0.0, 0.4139], ["N", 0.1667, 0.3333, 0.4139], ["N", 0.3333, 0.6667, 0.4139], ["N", 0.3333, 0.1667, 0.4139], ["N", 0.5, 0.5, 0.4139], ["N", 0.6667, 0.8333, 0.4139], ["N", 0.5, 0.0, 0.4139], ["N", 0.6667, 0.3333, 0.4139], ["N", 0.8333, 0.6667, 0.4139], ["N", 0.8333, 0.1667, 0.4139], ["Ga", 0.0, 0.5, 0.3726], ["Ga", 0.1667, 0.8333, 0.3726], ["Ga", 0.0, 0.0, 0.3726], ["Ga", 0.1667, 0.3333, 0.3726], ["Ga", 0.3333, 0.6667, 0.3726], ["Ga", 0.3333, 0.1667, 0.3726], ["Ga", 0.5, 0.5, 0.3726], ["Ga", 0.6667, 0.8333, 0.3726], ["Ga", 0.5, 0.0, 0.3726], ["Ga", 0.6667, 0.3333, 0.3726], ["Ga", 0.8333, 0.6667, 0.3726], ["Ga", 0.8333, 0.1667, 0.3726], ["N", 0.1667, 0.6667, 0.3591], ["N", 0.3333, 1.0, 0.3591], ["N", 0.1667, 0.1667, 0.3591], ["N", 0.3333, 0.5, 0.3591], ["N", 0.5, 0.8333, 0.3591], ["N", 0.5, 0.3333, 0.3591], ["N", 0.6667, 0.6667, 0.3591], ["N", 0.8333, 1.0, 0.3591], ["N", 0.6667, 0.1667, 0.3591], ["N", 0.8333, 0.5, 0.3591], ["N", 0.0, 0.8333, 0.3591], ["N", 1.0, 0.3333, 0.3591], ["H", 0.3333, 1.0, 0.3376], ["H", 0.1667, 0.1667, 0.3376], ["H", 0.3333, 0.5, 0.3376], ["H", 0.5, 0.8333, 0.3376], ["H", 0.6667, 0.6667, 0.3376], ["H", 0.6667, 0.1667, 0.3376], ["H", 0.8333, 0.5, 0.3376], ["H", 0.0, 0.8333, 0.3376], ["H", 1.0, 0.3333, 0.3376], ["Ga", 0.0038, 0.5031, 0.9998], ["Ga", 0.165, 0.8337, 0.9998], ["Ga", 0.9969, 0.007, 0.9988], ["Ga", 0.1649, 0.334, 0.9988], ["Ga", 0.3307, 0.6682, 0.0014], ["Ga", 0.3259, 0.1625, 0.9998], ["Ga", 0.4984, 0.4985, 0.0081], ["Ga", 0.6619, 0.838, 0.997], ["Ga", 0.5007, 0.0052, 0.0001], ["Ga", 0.6731, 0.3367, 0.0006], ["Ga", 0.8321, 0.6693, 0.999], ["Ga", 0.8368, 0.1708, 0.9976], ["N", 0.1648, 0.6683, 0.0146], ["N", 0.3323, 0.0003, 0.0141], ["N", 0.1649, 0.1702, 0.0139], ["N", 0.3318, 0.4998, 0.014], ["N", 0.4982, 0.8358, 0.0134], ["N", 0.5006, 0.3314, 0.0132], ["N", 0.6652, 0.6702, 0.0127], ["N", 0.8282, 0.0003, 0.0127], ["N", 0.6704, 0.1699, 0.0133], ["N", 0.8362, 0.5055, 0.0136], ["N", 0.9967, 0.8372, 0.0123], ["N", 0.0003, 0.3358, 0.0133], ["Ga", 0.1657, 0.667, 0.0549], ["Ga", 0.3333, 0.9994, 0.0546], ["Ga", 0.166, 0.167, 0.0544], ["Ga", 0.3304, 0.4995, 0.0555], ["Ga", 0.5005, 0.8343, 0.0543], ["Ga", 0.4999, 0.3304, 0.0553], ["Ga", 0.6692, 0.6701, 0.0549], ["Ga", 0.8328, 0.0005, 0.0537], ["Ga", 0.6679, 0.1665, 0.0543], ["Ga", 0.8346, 0.5012, 0.0545], ["Ga", 0.0001, 0.8346, 0.0538], ["Ga", 0.9994, 0.3332, 0.0541], ["N", 0.0, 0.5, 0.0683], ["N", 0.1667, 0.8333, 0.0683], ["N", 0.0, 0.0, 0.0683], ["N", 0.1667, 0.3333, 0.0683], ["N", 0.3333, 0.6667, 0.0683], ["N", 0.3333, 0.1667, 0.0683], ["N", 0.5, 0.5, 0.0683], ["N", 0.6667, 0.8333, 0.0683], ["N", 0.5, 0.0, 0.0683], ["N", 0.6667, 0.3333, 0.0683], ["N", 0.8333, 0.6667, 0.0683], ["N", 0.8333, 0.1667, 0.0683], ["Ga", 0.0, 0.5, 0.1095], ["Ga", 0.1667, 0.8333, 0.1095], ["Ga", 0.0, 0.0, 0.1095], ["Ga", 0.1667, 0.3333, 0.1095], ["Ga", 0.3333, 0.6667, 0.1095], ["Ga", 0.3333, 0.1667, 0.1095], ["Ga", 0.5, 0.5, 0.1095], ["Ga", 0.6667, 0.8333, 0.1095], ["Ga", 0.5, 0.0, 0.1095], ["Ga", 0.6667, 0.3333, 0.1095], ["Ga", 0.8333, 0.6667, 0.1095], ["Ga", 0.8333, 0.1667, 0.1095], ["N", 0.1667, 0.6667, 0.123], ["N", 0.3333, 1.0, 0.123], ["N", 0.1667, 0.1667, 0.123], ["N", 0.3333, 0.5, 0.123], ["N", 0.5, 0.8333, 0.123], ["N", 0.5, 0.3333, 0.123], ["N", 0.6667, 0.6667, 0.123], ["N", 0.8333, 1.0, 0.123], ["N", 0.6667, 0.1667, 0.123], ["N", 0.8333, 0.5, 0.123], ["N", 0.0, 0.8333, 0.123], ["N", 1.0, 0.3333, 0.123], ["Ga", 0.1667, 0.6667, 0.1643], ["Ga", 0.3333, 1.0, 0.1643], ["Ga", 0.1667, 0.1667, 0.1643], ["Ga", 0.3333, 0.5, 0.1643], ["Ga", 0.5, 0.8333, 0.1643], ["Ga", 0.5, 0.3333, 0.1643], ["Ga", 0.6667, 0.6667, 0.1643], ["Ga", 0.8333, 1.0, 0.1643], ["Ga", 0.6667, 0.1667, 0.1643], ["Ga", 0.8333, 0.5, 0.1643], ["Ga", 0.0, 0.8333, 0.1643], ["Ga", 1.0, 0.3333, 0.1643], ["N", 0.0, 0.5, 0.1778], ["N", 0.1667, 0.8333, 0.1778], ["N", 0.0, 0.0, 0.1778], ["N", 0.1667, 0.3333, 0.1778], ["N", 0.3333, 0.6667, 0.1778], ["N", 0.3333, 0.1667, 0.1778], ["N", 0.5, 0.5, 0.1778], ["N", 0.6667, 0.8333, 0.1778], ["N", 0.5, 0.0, 0.1778], ["N", 0.6667, 0.3333, 0.1778], ["N", 0.8333, 0.6667, 0.1778], ["N", 0.8333, 0.1667, 0.1778], ["Ga", 0.0, 0.5, 0.2191], ["Ga", 0.1667, 0.8333, 0.2191], ["Ga", 0.0, 0.0, 0.2191], ["Ga", 0.1667, 0.3333, 0.2191], ["Ga", 0.3333, 0.6667, 0.2191], ["Ga", 0.3333, 0.1667, 0.2191], ["Ga", 0.5, 0.5, 0.2191], ["Ga", 0.6667, 0.8333, 0.2191], ["Ga", 0.5, 0.0, 0.2191], ["Ga", 0.6667, 0.3333, 0.2191], ["Ga", 0.8333, 0.6667, 0.2191], ["Ga", 0.8333, 0.1667, 0.2191], ["N", 0.1667, 0.6667, 0.2326], ["N", 0.3333, 1.0, 0.2326], ["N", 0.1667, 0.1667, 0.2326], ["N", 0.3333, 0.5, 0.2326], ["N", 0.5, 0.8333, 0.2326], ["N", 0.5, 0.3333, 0.2326], ["N", 0.6667, 0.6667, 0.2326], ["N", 0.8333, 1.0, 0.2326], ["N", 0.6667, 0.1667, 0.2326], ["N", 0.8333, 0.5, 0.2326], ["N", 0.0, 0.8333, 0.2326], ["N", 1.0, 0.3333, 0.2326], ["H", 0.3333, 1.0, 0.2541], ["H", 0.1667, 0.1667, 0.2541], ["H", 0.3333, 0.5, 0.2541], ["H", 0.5, 0.8333, 0.2541], ["H", 0.6667, 0.6667, 0.2541], ["H", 0.6667, 0.1667, 0.2541], ["H", 0.8333, 0.5, 0.2541], ["H", 0.0, 0.8333, 0.2541], ["H", 1.0, 0.3333, 0.2541], ["O", 0.3386, 0.1452, 0.6286], ["Y", 0.3171, 0.3504, 0.9], ["O", 0.6823, 0.8483, 0.6341], ["Y", 0.1887, 0.1485, 0.6565], ["O", 0.1579, 0.6886, 0.7864], ["Y", 0.8452, 0.4933, 0.6547], ["O", 0.8546, 0.1742, 0.9591], ["O", 0.5918, 0.0409, 0.6845], ["O", 0.137, 0.1548, 0.9132], ["O", 0.1821, 0.6521, 0.9132], ["O", 0.4819, 0.6369, 0.6812], ["O", 0.1756, 0.331, 0.6316], ["Y", 0.3152, 0.8516, 0.8161], ["O", 0.0908, 0.3606, 0.9122], ["O", 0.6653, 0.3319, 0.6306], ["O", 0.6583, 0.7231, 0.896], ["Y", 0.5983, 0.6287, 0.9352], ["Y", 0.5482, 0.4793, 0.6727], ["O", 0.6827, 0.8886, 0.8476], ["O", 0.1265, 0.4533, 0.7494], ["O", 0.6394, 0.8235, 0.9587], ["Y", 0.8603, 0.9614, 0.7466], ["O", 0.0301, 0.9817, 0.6858], ["O", 0.4852, 0.9126, 0.7791], ["O", 0.3926, 0.4802, 0.8624], ["Y", 0.475, 0.7028, 0.8741], ["O", 0.3274, 0.0059, 0.9148], ["O", 0.7829, 0.7279, 0.7496], ["Y", 0.1775, 0.0391, 0.8473], ["O", 0.6741, 0.2124, 0.742], ["O", 0.0168, 0.8608, 0.8946], ["O", 0.5823, 0.482, 0.7253], ["O", 0.3418, 0.126, 0.6872], ["Y", 0.5013, 0.8322, 0.6604], ["Y", 0.1788, 0.9497, 0.7131], ["Y", 0.8599, 0.8381, 0.6559], ["O", 0.5125, 0.0202, 0.9614], ["O", 0.3062, 0.6508, 0.9637], ["Y", 0.8411, 0.0758, 0.8257], ["O", 0.5025, 0.2854, 0.7825], ["Ti", 0.2879, 0.484, 0.6553], ["Y", 0.5035, 0.2141, 0.9362], ["O", 0.372, 0.5637, 0.9175], ["O", 0.4958, 0.6069, 0.7722], ["O", 0.8663, 0.0687, 0.9095], ["O", 0.6363, 0.3267, 0.6863], ["Y", 0.1627, 0.6278, 0.7121], ["O", 0.394, 0.7002, 0.8234], ["Y", 0.3408, 0.8357, 0.9377], ["Y", 0.7713, 0.2195, 0.7029], ["Y", 0.8518, 0.9063, 0.883], ["O", 0.9294, 0.1916, 0.7283], ["O", 0.6942, 0.3489, 0.9616], ["Y", 0.2564, 0.1286, 0.7774], ["O", 0.4855, 0.0663, 0.8294], ["O", 0.3601, 0.0411, 0.7452], ["O", 0.2849, 0.2593, 0.7396], ["Ti", 0.8477, 0.5087, 0.9452], ["O", 0.1655, 0.934, 0.8049], ["O", 0.0657, 0.9713, 0.7524], ["O", 0.0066, 0.0406, 0.9609], ["O", 0.8721, 0.6792, 0.6291], ["Y", 0.0184, 0.7658, 0.7739], ["O", 0.3117, 0.3536, 0.6795], ["O", 0.9827, 0.0364, 0.8482], ["O", 0.8696, 0.538, 0.909], ["O", 0.9161, 0.4604, 0.7007], ["O", 0.6622, 0.8943, 0.7238], ["Y", 0.2965, 0.608, 0.7774], ["O", 0.8018, 0.6406, 0.9599], ["Y", 0.4749, 0.9263, 0.731], ["O", 0.0005, 0.511, 0.9606], ["O", 0.9932, 0.4782, 0.6306], ["Y", 0.1567, 0.3198, 0.7185], ["Y", 0.4579, 0.0423, 0.8773], ["O", 0.3723, 0.2057, 0.8693], ["Y", 0.14, 0.9848, 0.9356], ["O", 0.8138, 0.2313, 0.799], ["Ti", 0.1982, 0.5145, 0.9344], ["Y", 0.5851, 0.137, 0.789], ["Y", 0.6056, 0.7593, 0.808], ["Y", 0.4763, 0.2504, 0.7249], ["O", 0.488, 0.8752, 0.9005], ["O", 0.2298, 0.855, 0.8582], ["O", 0.3181, 0.1528, 0.9622], ["Y", 0.6355, 0.5106, 0.7759], ["O", 0.7973, 0.9474, 0.7901], ["O", 0.774, 0.6381, 0.6801], ["O", 0.2535, 0.2219, 0.8171], ["O", 0.4729, 0.4891, 0.6319], ["O", 0.3365, 0.6512, 0.6331], ["Y", 0.9033, 0.3573, 0.7626], ["Ti", 0.0148, 0.1908, 0.9346], ["Y", 0.8219, 0.5811, 0.7207], ["O", 0.3643, 0.6951, 0.7351], ["O", 0.6334, 0.5763, 0.8179], ["Y", 0.5009, 0.1438, 0.6566], ["O", 0.502, 0.406, 0.9253], ["O", 0.4845, 0.9726, 0.6296], ["Y", 0.0594, 0.6987, 0.8862], ["O", 0.6239, 0.1656, 0.9062], ["O", 0.8418, 0.5181, 0.7664], ["O", 0.0477, 0.7303, 0.7286], ["O", 0.1651, 0.8332, 0.9616], ["Y", 0.5527, 0.6715, 0.7278], ["O", 0.1605, 0.3511, 0.9605], ["Y", 0.4498, 0.3665, 0.8357], ["O", 0.1742, 0.4784, 0.6835], ["O", 0.302, 0.8366, 0.6963], ["O", 0.011, 0.0034, 0.6286], ["Y", 0.6781, 0.0294, 0.9308]]}, "definitions": "The barrier for holes is the channel's valence edge less the insulator's, and that for electrons is the insulator's conduction edge less the channel's. By our own rule, the glass's valence edge passes over one filled level for every 20 anions, which in oxides usually puts it 0.2 to 0.7 eV under the highest, and with nitrogen can put it further. Its conduction edge passes over up to as many empty levels that are spread over fewer than ten atoms.", "run_times": ["r²SCAN and HSE06 on the channel's crystal (4 atoms): 11 s on 16 vCPUs (Intel Xeon).", "melt, quench and vibrations of the glass with PET-MAD, 6 runs (102 atoms): 833 to 969 s each on 4 vCPUs (Intel Xeon).", "r²SCAN relaxation of the glass in the DFT code, 6 runs (102 atoms): 126 to 508 s each on 16 vCPUs (AMD EPYC, Intel Xeon).", "levels of the glass in the DFT code, once with HSE06 and twice with dielectric-dependent PBE0, 6 runs (102 atoms): 222 to 388 s each on 16 vCPUs (AMD EPYC, Intel Xeon).", "melt and quench of the insulator on the channel with PET-MAD, 10 runs (279 atoms): 524 to 1,206 s each on 16 vCPUs (AMD EPYC, Intel Xeon).", "r²SCAN relaxation of the stack in the DFT code, 10 runs (369 atoms): 256 to 1,077 s each on 16 vCPUs (AMD EPYC, Intel Xeon)."]}